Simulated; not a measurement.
{"material": "amorphous SiO₂/largely crystalline HfO₂ with an oxide layer of 75% Th and 25% Al", "family": "dipole layers between amorphous silica and largely crystalline hafnia", "design": {"dopant": "Th", "codopant": "Al", "share": 25}, "added_cations_1e14_per_cm2": {"Al": 1.81, "Th": 5.44}, "method": "Learned potentials made this structure. NEP89 quenched the two films, and PET-MAD relaxed them, and then, with every mass set to 25 u, melted the middle of the stack at 5000 K, held it at 3200 K for 4.5 ps, cooled it to 1400 K in 9 ps and then to 100 K, and relaxed it. r²SCAN at 500 eV (PAW, Γ point, dipole correction) then relaxed it for up to 12 steps, towards 0.12 eV/Å. Atoms tagged 0 stayed where the potentials put them, and those tagged 2 moved as one body. The undoped stacks' and crystalline oxides' values were calculated beforehand in the DFT code, with the same PAW files. A threshold shift is the vacuum step of a blank, which is the same stack with a layer of HfO₂, less this stack's.", "check_against_measurements": "This method missed its check: for six elements, differences between mean shifts were 0.32 V off, where 0.25 was allowed and predicting no change gives 0.44. That supports a large change's direction, and not its size. The other quantities are unchecked. Measured with Al alone, in other stacks: +40 mV for each 10¹⁴/cm² (Suarez-Segovia et al., IEEE Electron Device Letters), and +0.12 V for 0.56 nm of its oxide (Zheng et al., IEEE Transactions on Electron Devices, 2022). No measured shift was compared for Th.", "limits": "There is no silicon channel, gate metal or fixed charge, and the layer was put at the interface by hand. The potentials have no explicit long-range electrostatics. PET-MAD's energies favour large dipoles more than r²SCAN's do, so it probably exaggerates differences between layers. The slab's free faces can set its gap. The melt's height is fixed by an assumed volume for each oxide, which the added thickness mostly repeats.", "note": "This is one small glass. Its step scatters from glass to glass by 0.6 to 1.2 V, depending on the layer, so only the mean of many is a prediction. A state's shares are as the DFT code divides it among the atoms, and another division would give other shares.", "zero_of_the_shifts": "The blank only adds HfO₂ to HfO₂, which should shift nothing, yet its vacuum step lies 0.26 ± 0.05 V from that of the stack with no layer, for an unknown cause. So the zero of these shifts is unsure by about that much, and those from the blank were mostly more negative than the measured ones. This layer's mean shift is negative from the blank and positive from the stack with no layer, so the calculation doesn't show which way it moves a threshold.", "threshold_shift_of_all_cells_V": {"mean": -0.252, "standard_error": 0.064, "cells": 127, "mean_from_the_stack_with_no_layer": 0.019}, "r2SCAN": {"vacuum_step_hafnia_less_silica_eV": -0.159, "slab_gap_eV": 3.912, "highest_filled_state_shares": {"O": 0.95, "Si": 0.0, "Hf": 0.05, "Th": 0.0, "Al": 0.0}, "lowest_empty_state_shares": {"O": 0.64, "Si": 0.3, "Hf": 0.0, "Th": 0.06, "Al": 0.0}, "threshold_shift_V": -1.391, "largest_force_left_eV_per_angstrom": 0.081, "dopants": {"Al": {"effective_coordination_number": 4.28, "oxygen_bond_angstrom": 1.783, "share_of_its_oxygens_on_Si": 0.56, "share_of_its_oxygens_on_Hf": 0.67}, "Th": {"effective_coordination_number": 5.13, "oxygen_bond_angstrom": 2.314, "share_of_its_oxygens_on_Si": 0.6, "share_of_its_oxygens_on_Hf": 0.44}}, "Si_O_Si_bridges": 37, "oxygens_on_one_Si": 22, "O_O_bonds": 0}, "structure_from_the_learned_potentials": {"cell_angstrom": [10.5, 10.5, 29.0], "elements": "O O Si O O O O O O O Si O O O Si Si O O Si Si O O Si Si O O Si O Si Si O Si Si Si Si Si O Si Si O Si O Si O O O O O Si O O O O O O Si O O O O O O O Si O O Si O O O O O Hf O O Hf O O O O O Hf Hf Hf O Hf O O O O Hf O O O Hf O O Hf Hf O O O O O O O Hf O O O Hf Hf Hf O O O O O O O O Hf O O O Hf Hf Hf O Hf O Hf O O Hf O O O O Hf Hf Hf O O O Th O O O Th Th Th O Th Th O O O O O Al O O Al O O O", "tags": "01011101001011010000100101111100011100000000010100001111011111011111100021121221221111222221221111221121121221112112212122112112122221121122122111111111111111111111111", "positions_angstrom": [[8.918, 8.432, 8.213], [2.389, 8.758, 12.338], [9.775, 1.052, 6.979], [7.451, 7.078, 10.395], [0.503, 1.825, 15.179], [5.854, 0.816, 11.04], [4.837, 8.443, 7.811], [0.793, 5.349, 11.414], [6.283, 1.078, 8.427], [0.777, 1.049, 6.392], [5.964, 6.807, 11.092], [5.702, 6.305, 5.383], [3.408, 0.654, 12.06], [4.931, 6.766, 9.833], [7.134, 6.383, 6.255], [9.581, 7.52, 14.672], [3.78, 4.45, 5.128], [2.109, 9.531, 5.267], [1.842, 8.138, 6.109], [5.511, 2.351, 7.781], [2.282, 10.175, 15.335], [2.535, 3.349, 7.082], [4.111, 5.93, 5.778], [9.224, 2.423, 9.381], [6.579, 3.515, 7.558], [1.156, 0.333, 11.174], [1.205, 1.858, 10.658], [4.643, 3.103, 12.788], [1.736, 1.41, 19.181], [8.469, 8.33, 9.782], [4.159, 5.885, 7.402], [8.142, 3.76, 7.281], [2.794, 3.078, 8.651], [7.958, 3.334, 14.499], [4.716, 4.734, 12.64], [2.108, 4.511, 11.126], [8.94, 2.442, 6.68], [2.239, 0.499, 5.965], [9.228, 8.556, 6.622], [8.087, 7.658, 5.853], [5.133, 6.892, 8.246], [8.111, 5.044, 6.256], [3.501, 2.99, 5.817], [4.367, 2.756, 8.85], [4.866, 2.257, 6.307], [10.334, 2.718, 10.49], [2.849, 6.98, 5.46], [6.206, 0.892, 16.158], [3.508, 9.333, 8.14], [3.264, 0.193, 7.246], [6.653, 6.576, 7.797], [2.259, 8.384, 7.678], [9.7, 7.898, 10.723], [3.386, 5.168, 11.801], [8.998, 4.19, 13.564], [2.61, 9.957, 11.273], [0.204, 7.961, 6.165], [2.339, 4.352, 9.529], [7.962, 1.86, 10.147], [6.026, 5.279, 11.76], [5.67, 7.775, 12.321], [7.21, 9.526, 14.593], [8.663, 4.085, 8.792], [6.902, 0.66, 9.89], [3.257, 9.621, 9.772], [6.521, 4.038, 14.666], [6.744, 0.557, 14.637], [1.981, 1.827, 9.247], [7.716, 1.747, 14.065], [9.102, 10.183, 6.37], [2.8, 1.732, 5.034], [9.939, 0.973, 8.599], [10.449, 8.091, 23.539], [3.528, 7.666, 18.225], [8.611, 3.095, 18.895], [6.949, 2.844, 23.541], [3.244, 2.097, 19.046], [1.702, 4.137, 23.913], [3.449, 1.368, 22.152], [6.826, 8.327, 18.027], [10.447, 9.343, 21.955], [3.449, 2.842, 23.539], [4.249, 0.029, 16.157], [10.306, 9.177, 19.808], [5.359, 2.836, 20.041], [8.628, 7.218, 18.024], [8.699, 1.698, 23.966], [3.449, 6.619, 22.154], [6.95, 6.618, 22.153], [8.697, 9.387, 23.913], [8.699, 5.506, 22.44], [8.783, 0.017, 20.295], [10.45, 6.621, 22.15], [1.698, 1.696, 23.964], [0.133, 0.001, 16.335], [0.857, 2.53, 19.87], [4.375, 8.674, 15.222], [10.362, 4.246, 19.617], [3.449, 8.092, 23.54], [5.199, 1.696, 23.965], [1.697, 6.619, 16.273], [8.642, 8.057, 19.9], [10.448, 1.37, 22.153], [1.594, 8.047, 19.704], [6.119, 3.374, 17.621], [5.2, 6.946, 23.965], [7.009, 4.156, 19.718], [6.948, 9.342, 21.957], [10.448, 4.093, 21.959], [10.048, 8.958, 17.799], [5.38, 6.768, 18.472], [7.681, 1.989, 17.444], [6.95, 8.091, 23.54], [2.268, 3.96, 14.734], [10.279, 6.198, 18.601], [5.195, 4.137, 23.914], [8.696, 4.138, 23.915], [5.2, 5.371, 20.18], [6.949, 1.369, 22.153], [10.475, 8.859, 14.929], [8.701, 6.946, 23.966], [5.199, 0.256, 22.44], [5.476, 6.324, 16.438], [6.669, 0.774, 18.732], [3.449, 4.092, 21.955], [3.635, 3.998, 19.858], [6.971, 9.492, 19.785], [1.698, 0.257, 22.438], [5.279, 8.115, 20.028], [5.199, 5.507, 22.441], [5.198, 9.386, 23.914], [8.698, 0.257, 22.44], [6.949, 4.091, 21.957], [4.083, 10.371, 18.114], [3.484, 9.059, 19.752], [1.697, 9.387, 23.911], [1.811, 5.155, 20.154], [8.693, 5.083, 20.44], [3.449, 9.341, 21.956], [10.449, 2.842, 23.541], [1.86, 6.391, 18.303], [1.698, 5.507, 22.441], [1.698, 6.946, 23.965], [0.883, 4.226, 17.702], [1.927, 2.928, 11.715], [2.267, 7.968, 14.476], [5.282, 0.642, 13.886], [1.176, 0.774, 17.827], [3.629, 5.059, 18.113], [0.291, 4.382, 15.662], [2.335, 1.861, 14.068], [6.212, 7.506, 14.535], [7.604, 9.702, 9.962], [4.727, 4.209, 16.01], [9.342, 6.009, 11.939], [1.805, 0.097, 20.205], [8.814, 6.931, 15.969], [5.032, 0.037, 20.408], [0.196, 6.482, 14.002], [8.883, 0.67, 16.634], [4.977, 1.298, 19.178], [3.713, 1.946, 15.825], [8.648, 3.34, 15.994], [4.97, 1.399, 12.342], [7.22, 5.772, 18.474], [4.573, 5.641, 13.996], [8.449, 7.418, 13.483]]}, "structure_after_r2SCAN": {"cell_angstrom": [10.5, 10.5, 29.0], "elements": "O O Si O O O O O O O Si O O O Si Si O O Si Si O O Si Si O O Si O Si Si O Si Si Si Si Si O Si Si O Si O Si O O O O O Si O O O O O O Si O O O O O O O Si O O Si O O O O O Hf O O Hf O O O O O Hf Hf Hf O Hf O O O O Hf O O O Hf O O Hf Hf O O O O O O O Hf O O O Hf Hf Hf O O O O O O O O Hf O O O Hf Hf Hf O Hf O Hf O O Hf O O O O Hf Hf Hf O O O Th O O O Th Th Th O Th Th O O O O O Al O O Al O O O", "tags": "01011101001011010000100101111100011100000000010100001111011111011111100021121221221111222221221111221121121221112112212122112112122221121122122111111111111111111111111", "positions_angstrom": [[8.918, 8.432, 8.213], [2.501, 8.808, 12.251], [9.775, 1.052, 6.979], [7.542, 7.128, 10.333], [0.63, 2.014, 15.081], [5.865, 0.832, 11.004], [4.837, 8.443, 7.811], [0.952, 5.472, 11.344], [6.283, 1.078, 8.427], [0.777, 1.049, 6.392], [6.07, 6.857, 11.046], [5.702, 6.305, 5.383], [3.489, 0.732, 12.065], [4.984, 6.79, 9.835], [7.134, 6.383, 6.255], [9.801, 7.749, 14.528], [3.78, 4.45, 5.128], [2.109, 9.531, 5.267], [1.842, 8.138, 6.109], [5.511, 2.351, 7.781], [2.515, 10.404, 15.221], [2.535, 3.349, 7.082], [4.111, 5.93, 5.778], [9.241, 2.438, 9.385], [6.579, 3.515, 7.558], [1.222, 0.407, 11.195], [1.233, 1.919, 10.659], [4.763, 3.18, 12.738], [2.076, 1.698, 19.007], [8.525, 8.403, 9.782], [4.159, 5.885, 7.402], [8.142, 3.76, 7.281], [2.794, 3.078, 8.651], [8.143, 3.521, 14.342], [4.858, 4.811, 12.597], [2.231, 4.595, 11.063], [8.94, 2.442, 6.68], [2.239, 0.499, 5.965], [9.228, 8.556, 6.622], [8.087, 7.658, 5.853], [5.133, 6.892, 8.246], [8.111, 5.044, 6.256], [3.501, 2.99, 5.817], [4.367, 2.756, 8.85], [4.866, 2.257, 6.307], [10.346, 2.744, 10.497], [2.849, 6.98, 5.46], [6.48, 1.146, 16.032], [3.508, 9.333, 8.14], [3.264, 0.193, 7.246], [6.653, 6.576, 7.797], [2.259, 8.384, 7.678], [9.788, 8.044, 10.69], [3.545, 5.205, 11.71], [9.146, 4.369, 13.371], [2.687, 10.051, 11.254], [0.204, 7.961, 6.165], [2.39, 4.404, 9.464], [7.967, 1.897, 10.139], [6.165, 5.338, 11.707], [5.8, 7.86, 12.247], [7.498, 9.714, 14.52], [8.663, 4.085, 8.792], [6.924, 0.686, 9.877], [3.292, 9.692, 9.746], [6.695, 4.195, 14.506], [7.017, 0.738, 14.537], [1.952, 1.849, 9.221], [7.948, 1.928, 13.904], [9.102, 10.183, 6.37], [2.8, 1.732, 5.034], [9.939, 0.973, 8.599], [10.78, 8.405, 23.357], [3.848, 7.933, 18.074], [8.933, 3.357, 18.738], [7.28, 3.157, 23.359], [3.586, 2.372, 18.81], [2.033, 4.45, 23.731], [3.78, 1.682, 21.97], [7.154, 8.583, 17.869], [10.778, 9.656, 21.773], [3.78, 3.156, 23.357], [4.518, 0.26, 15.979], [10.634, 9.509, 19.635], [5.662, 3.105, 19.926], [8.946, 7.467, 17.903], [9.03, 2.011, 23.784], [3.78, 6.933, 21.972], [7.281, 6.932, 21.971], [9.029, 9.7, 23.731], [9.03, 5.82, 22.259], [9.116, 0.33, 20.104], [10.781, 6.934, 21.968], [2.029, 2.009, 23.782], [0.368, 0.21, 16.218], [1.281, 2.84, 19.768], [4.61, 8.874, 15.108], [10.682, 4.502, 19.478], [3.78, 8.406, 23.358], [5.53, 2.01, 23.783], [1.959, 6.819, 16.163], [8.992, 8.356, 19.741], [10.78, 1.683, 21.971], [1.9, 8.35, 19.532], [6.379, 3.586, 17.516], [5.531, 7.26, 23.783], [7.324, 4.425, 19.568], [7.279, 9.655, 21.775], [10.779, 4.407, 21.777], [10.371, 9.168, 17.63], [5.702, 7.041, 18.325], [7.984, 2.248, 17.303], [7.282, 8.405, 23.358], [2.387, 4.186, 14.659], [10.594, 6.414, 18.401], [5.526, 4.451, 23.732], [9.027, 4.452, 23.733], [5.512, 5.644, 20.005], [7.28, 1.683, 21.972], [10.689, 9.09, 14.774], [9.032, 7.259, 23.784], [5.53, 0.57, 22.258], [5.773, 6.529, 16.292], [6.991, 1.041, 18.592], [3.78, 4.406, 21.773], [3.944, 4.249, 19.706], [7.294, 9.768, 19.616], [2.029, 0.57, 22.256], [5.61, 8.401, 19.861], [5.53, 5.82, 22.259], [5.529, 9.7, 23.732], [9.029, 0.571, 22.258], [7.28, 4.405, 21.775], [4.402, 10.635, 17.942], [3.818, 9.355, 19.589], [2.028, 9.7, 23.729], [2.138, 5.475, 19.998], [9.012, 5.382, 20.255], [3.78, 9.654, 21.774], [10.78, 3.156, 23.359], [2.185, 6.677, 18.203], [2.029, 5.82, 22.259], [2.029, 7.26, 23.784], [1.206, 4.41, 17.592], [2.005, 3.018, 11.641], [2.492, 8.143, 14.404], [5.525, 0.739, 13.822], [1.4, 1.038, 17.716], [3.926, 5.323, 17.968], [0.487, 4.714, 15.627], [2.455, 2.078, 14.027], [6.435, 7.702, 14.45], [7.645, 9.751, 9.952], [4.921, 4.405, 15.94], [9.488, 6.125, 11.862], [2.17, 0.396, 20.033], [9.109, 7.122, 15.851], [5.345, 0.329, 20.228], [0.412, 6.694, 13.889], [9.112, 0.847, 16.538], [5.31, 1.593, 18.996], [3.977, 2.184, 15.67], [8.858, 3.573, 15.823], [5.064, 1.472, 12.317], [7.525, 6.026, 18.306], [4.704, 5.757, 13.92], [8.636, 7.592, 13.385]]}, "run_times": ["melt and quench of 2 cells with the learned potential PET-MAD, 64 runs (167 atoms): 3,600 to 5,682 s each on 4 vCPUs (AMD EPYC).", "r²SCAN relaxation, 127 runs (167 atoms): 162 to 1,112 s each on 16 vCPUs (AMD EPYC, Intel Xeon).", "HSE06 single point, 4 runs (167 atoms): 688 to 862 s each on 16 vCPUs (AMD EPYC, Intel Xeon)."]}